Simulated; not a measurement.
{"formula": "Cu4PdS4", "space_group": "I-42m", "property": "electric field gradients and quadrupole couplings", "method": {"name": "r²SCAN", "program": "dft", "known_error": "In our tests on 74 crystals, 83 quadrupole couplings of various elements lay typically 10% from the measured ones, and within 25% four times in five, though small ones can be far off."}, "notes": ["The gradients are for atoms at rest. Vzz is the tensor's principal value of largest size. A coupling is the size of eQVzz/h, for the isotope's tabulated quadrupole moment Q (Stone, IAEA, INDC(NDS)-0833, 2021). A site's number counts its element's sites in the structure's order."], "caution": "Some of these results are doubtful; see the notes after them.", "structure": {"cell": {"a": 5.308, "c": 10.763}, "sites": [["Cu", "4c", 0, 0.5, 0], ["Cu", "4e", 0, 0, 0.2436], ["Pd", "2a", 0, 0, 0], ["S", "8i", 0.237, 0.237, 0.3707]], "relaxed_in": "r²SCAN", "starting_structure": "a calculated one from the Alexandria database"}, "values": {"sites": {"Cu1": {"Vzz_1e21_V_per_m2": -3.14, "asymmetry": 0.32, "Vzz_axis": "at right angles to c", "isotope": "63Cu", "quadrupole_coupling_size_MHz": 16.7, "highest_NQR_line_MHz": 8.48}, "Cu2": {"Vzz_1e21_V_per_m2": -1.37, "asymmetry": 0.26, "Vzz_axis": "along c", "isotope": "63Cu", "quadrupole_coupling_size_MHz": 7.28, "highest_NQR_line_MHz": 3.68}, "Pd": {"Vzz_1e21_V_per_m2": null}, "S": {"Vzz_1e21_V_per_m2": 5.22, "asymmetry": 0.35, "isotope": "33S", "quadrupole_coupling_size_MHz": 8.76, "highest_NQR_line_MHz": 4.47}}}, "ground_state": {"method": "r²SCAN", "program": "dft", "energy_above_hull_meV_per_atom": 110, "magnetic_order": "none"}, "notes_on_the_results": {"notes": ["In 10²¹ V/m², Vzz comes out as +2.94 (asymmetry 0.00) at Pd. That isn't given as a value, since it's what is left of large parts that cancel, on which our codes have disagreed.", "By Löwdin's projections, Cu1's d orbitals hold 9.66 electrons, and dxy + dx²−y² − (dxz + dyz)/2 − dz² is −0.08, with z along the axis of Vzz; Cu2's d orbitals hold 9.63 electrons, and dxy + dx²−y² − (dxz + dyz)/2 − dz² is −0.02, with z along the axis of Vzz. These counts move charge from anions to cations, so they compare only between sites with like neighbours, and to about 0.03 electron. A positive imbalance makes Vzz more positive, but uneven p orbitals, which aren't counted, often outweigh it.", "At S, a coarser mesh of k-points may change the gradient by up to a quarter, or by 0.04 × 10²¹ V/m² where it is small."]}, "run_times": {"this_property": ["r²SCAN single point with electric field gradients (9 atoms, 3,200 k-points): 39 s on 16 vCPUs (Intel Xeon).", "r²SCAN single point with electric field gradients (9 atoms, 1,152 k-points): 43 s on 4 vCPUs (Intel Xeon).", "r²SCAN single point (9 atoms, 600 k-points): 26 s on 4 vCPUs (Intel Xeon).", "Together these used 15 vCPU-minutes."]}}